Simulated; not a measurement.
{"series": "Capture at the (-3/-4) level of interstitials in monoclinic HfO₂", "what_changes": "the atom that is put in", "about": "These values are gathered from the members' own records, and the series may have further members that aren't given here. A pair of members is compared in the methods that have both. The methods disagree on it if two put it in opposite orders, each by more than any stated margin, and it's otherwise too close to tell if one is within that margin. Signs are counted likewise. A percentage is null where the mean size is within the margin. Agreement between methods doesn't show that they're right.", "quantities": [{"quantity": "the level above the valence band, in eV", "methods_and_checks": ["DFT, in supercells of 120 to 224 sites, with the screened hybrid HSE06, r²SCAN with 1/ε∞ of exact exchange (DD-r²SCAN), the middle-range hybrid HISS and plain r²SCAN. Each has its own band edges and its own curves, along the line between the two charges' minima. A small v is a vacancy. HSE06's levels passed their lab check, missing 55 measured ones, mostly in Si, Ge and GaN, by 0.13 eV on average (10% of the gap), while HISS's and r²SCAN's failed it. HSE06's differences within a host missed by 0.14 eV, nearly their own mean size, its only three in oxides were about 0.4 eV too shallow, and no gate oxide or silicon nitride was checked."], "members": [{"member": "Mo_i", "note": "-3 is never the stable charge. It's outside the gap in r²SCAN.", "HSE06": 5.59, "DD-r²SCAN": 6.16, "HISS": 6.38, "r²SCAN": 4.82}, {"member": "W_i", "note": "-3 is never the stable charge. It's outside the gap in r²SCAN.", "HSE06": 5.37, "DD-r²SCAN": 5.94, "HISS": 6.13, "r²SCAN": 4.63}], "agreement": {"margin": 0.03, "all methods": {"on_each_member's_sign": {"agree": 2, "disagree": 0}, "on_each_pair's_order": {"agree": 1, "disagree": 0}}, "DD-r²SCAN against HSE06": {"on_each_member's_sign": {"agree": 2, "disagree": 0}, "on_each_pair's_order": {"agree": 1, "disagree": 0}, "mean_difference": 0.57, "mean_absolute_difference_as_percent_of_the_mean_size": 10.4, "mean_absolute_difference_in_changes_between_members_as_percent_of_their_mean_size": 0.0}, "HISS against HSE06": {"on_each_member's_sign": {"agree": 2, "disagree": 0}, "on_each_pair's_order": {"agree": 1, "disagree": 0}, "mean_difference": 0.775, "mean_absolute_difference_as_percent_of_the_mean_size": 14.1, "mean_absolute_difference_in_changes_between_members_as_percent_of_their_mean_size": 13.6}, "r²SCAN against HSE06": {"on_each_member's_sign": {"agree": 2, "disagree": 0}, "on_each_pair's_order": {"agree": 1, "disagree": 0}, "mean_difference": -0.755, "mean_absolute_difference_as_percent_of_the_mean_size": 13.8, "mean_absolute_difference_in_changes_between_members_as_percent_of_their_mean_size": 13.6}}}, {"quantity": "the mean of the two charges' relaxation energies, in eV", "methods_and_checks": ["DFT, in supercells of 120 to 224 sites, with the screened hybrid HSE06, r²SCAN with 1/ε∞ of exact exchange (DD-r²SCAN), the middle-range hybrid HISS and plain r²SCAN. Each has its own band edges and its own curves, along the line between the two charges' minima. A small v is a vacancy. These missed their lab check: 20 in HSE06, mostly in GaN, were too large by 0.17 eV on average (53% of their mean), as an offset and not a factor, though changes within a host were good to 28%."], "members": [{"member": "Mo_i", "note": "-3 is never the stable charge. r²SCAN's rests on an extended curve.", "HSE06": 0.99, "DD-r²SCAN": 1.04, "HISS": 1.08, "r²SCAN": 0.9}, {"member": "W_i", "note": "-3 is never the stable charge.", "HSE06": 0.98, "DD-r²SCAN": 1.04, "HISS": 1.07, "r²SCAN": 0.89}], "agreement": {"margin": 0.03, "all methods": {"on_each_member's_sign": {"agree": 2, "disagree": 0}, "on_each_pair's_order": {"agree": 0, "disagree": 0, "too_close_to_tell": 1}}, "DD-r²SCAN against HSE06": {"on_each_member's_sign": {"agree": 2, "disagree": 0}, "on_each_pair's_order": {"agree": 0, "disagree": 0, "too_close_to_tell": 1}, "mean_difference": 0.055, "mean_absolute_difference_as_percent_of_the_mean_size": 5.6, "mean_absolute_difference_in_changes_between_members_as_percent_of_their_mean_size": null}, "HISS against HSE06": {"on_each_member's_sign": {"agree": 2, "disagree": 0}, "on_each_pair's_order": {"agree": 0, "disagree": 0, "too_close_to_tell": 1}, "mean_difference": 0.09, "mean_absolute_difference_as_percent_of_the_mean_size": 9.1, "mean_absolute_difference_in_changes_between_members_as_percent_of_their_mean_size": null}, "r²SCAN against HSE06": {"on_each_member's_sign": {"agree": 2, "disagree": 0}, "on_each_pair's_order": {"agree": 0, "disagree": 0, "too_close_to_tell": 1}, "mean_difference": -0.09, "mean_absolute_difference_as_percent_of_the_mean_size": 9.1, "mean_absolute_difference_in_changes_between_members_as_percent_of_their_mean_size": null}}}, {"quantity": "the classical barrier to capturing an electron, in eV, where the level is in the gap and the curves give one under 2.5", "methods_and_checks": ["DFT, in supercells of 120 to 224 sites, with the screened hybrid HSE06, r²SCAN with 1/ε∞ of exact exchange (DD-r²SCAN), the middle-range hybrid HISS and plain r²SCAN. Each has its own band edges and its own curves, along the line between the two charges' minima. A small v is a vacancy. These missed their lab check: half of 16 in HSE06 were 0.12 to 2.3 eV where the measured activation energy is under 0.09, so a high one doesn't show that the real capture is slow."], "members": [{"member": "Mo_i", "note": "-3 is never the stable charge."}, {"member": "W_i", "note": "-3 is never the stable charge."}]}]}